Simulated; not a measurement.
{"formula": "Ag2Au3", "space_group": "I4/mmm", "property": "electric field gradients and quadrupole couplings", "method": {"name": "r²SCAN", "program": "dft", "known_error": "These runs use's own PAW data, which differ from the ground state's."}, "notes": ["The gradients are for atoms at rest. Vzz is the tensor's principal value of largest size. A coupling is the size of eQVzz/h, for the isotope's tabulated quadrupole moment Q (Stone, IAEA, INDC(NDS)-0833, 2021). A site's number counts its element's sites in the structure's order.", "Spin–orbit coupling is left out, which can move the gradients at and beside Au. In our tests it moved some heavy elements' by next to nothing, and Bi's in Bi₂Se₃ by over half."], "caution": "Some of these results are doubtful; see the notes after them.", "structure": {"cell": {"a": 2.894, "c": 20.769}, "sites": [["Ag", "4e", 0, 0, 0.4], ["Au", "2a", 0, 0, 0], ["Au", "4e", 0, 0, 0.1991]], "relaxed_in": "r²SCAN", "starting_structure": "a calculated one from the Alexandria database"}, "values": {"sites": {"Ag": {"Vzz_1e21_V_per_m2": -2.25, "asymmetry": 0.0}, "Au1": {"Vzz_1e21_V_per_m2": 5.99, "asymmetry": 0.0, "Vzz_axis": "along c", "isotope": "197Au", "quadrupole_coupling_size_MHz": 79.2, "highest_NQR_line_MHz": 39.6}, "Au2": {"Vzz_1e21_V_per_m2": 2.51, "asymmetry": 0.0, "Vzz_axis": "along c", "isotope": "197Au", "quadrupole_coupling_size_MHz": 33.1, "highest_NQR_line_MHz": 16.6}}}, "ground_state": {"method": "r²SCAN", "program": "dft", "energy_above_hull_meV_per_atom": 6, "magnetic_order": "none"}, "notes_on_the_results": {"notes": ["By Löwdin's projections in the DFT code, Au1's d orbitals hold 9.79 electrons, and dxy + dx²−y² − (dxz + dyz)/2 − dz² is −0.01, with z along the axis of Vzz; Au2's d orbitals hold 9.79 electrons, and dxy + dx²−y² − (dxz + dyz)/2 − dz² is −0.01, with z along the axis of Vzz. These counts move charge from anions to cations, so they compare only between sites with like neighbours, and to about 0.03 electron. A positive imbalance makes Vzz more positive, but uneven p orbitals, which aren't counted, often outweigh it.", "The gradient at Au1 and Au2 is less sure than the known error says. Those of linear gold(I) were 11 to 38% too small, and those of square-planar gold(III) up to 1.9 mm/s off, most of all where the measured one is near zero.", "At Ag, a coarser mesh of k-points may change the gradient by up to a quarter, or by 0.04 × 10²¹ V/m² where it is small.", "The remaining notes are on the crystal's structure and ground state.", "Another structure of this formula, one from OQMD in space group P4/m, lies 6 meV per atom below the crystal."]}, "run_times": {"this_property": ["r²SCAN single point with electric field gradients (5 atoms, 4,608 k-points): 46 s on 4 vCPUs (Intel Xeon).", "r²SCAN single point with electric field gradients on a coarser k-mesh as a check (5 atoms, 2,048 k-points): 25 s on 4 vCPUs (Intel Xeon).", "r²SCAN single point (5 atoms, 1,152 k-points): 15 s on 4 vCPUs (AMD EPYC).", "Together these used 5.7 vCPU-minutes."]}}